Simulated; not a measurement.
{"formula": "CuZnAuO4", "space_group": "Imma", "property": "Mössbauer parameters", "of": {"nucleus": "197Au"}, "method": {"name": "r²SCAN", "program": "dft", "known_error": "Those of linear gold(I) were 11 to 38% too small, and those of square-planar gold(III) up to 1.9 mm/s off, most of all where the measured one is near zero."}, "notes": ["Spin–orbit coupling is left out, which can move the gradients at and beside Au. In our tests it moved some heavy elements' by next to nothing, and Bi's in Bi₂Se₃ by over half.", "The remaining notes are on the crystal's structure and ground state.", "r²SCAN+U puts Cu's and Ag's filled d levels too high, so such a compound's gap is typically 0.8 to 1.5 eV too narrow, and can close."], "structure": {"cell": {"a": 5.449, "b": 5.792, "c": 11.429}, "sites": [["Cu", "4c", 0.25, 0.25, 0.25], ["Zn", "4e", 0, 0.25, 0.6459], ["Au", "4a", 0, 0, 0], ["O", "8h", 0, 0.0378, 0.2638], ["O", "8i", 0.2422, 0.25, 0.9716]], "relaxed_in": "r²SCAN+U (U = 3 eV on Cu)", "starting_structure": "a calculated one from the Alexandria database"}, "values": {"sites": {"Au": {"isomer_shift_mm_per_s": null, "quadrupole_splitting_mm_per_s": -1.04, "Vzz_1e21_V_per_m2": -9.79, "asymmetry": 0.15, "Vzz_axis": "at 49° to its shortest bond (to O)"}}}, "ground_state": {"method": "r²SCAN+U", "program": "dft", "energy_above_hull_meV_per_atom": 118, "magnetic_order": "none"}, "notes_on_the_results": {"notes": ["The parameters are for atoms at rest. Velocities are for the γ ray of 77.3 keV. They are calculated without the U, on the structure that r²SCAN+U gave. The splitting has the sign of eQVzz, for the ground level's tabulated quadrupole moment Q of +547 mb (Stone, IAEA, INDC(NDS)-0833, 2021).", "At Au the isomer shift comes out as +1.50 mm/s.", "By Löwdin's projections in the DFT code, Au's d orbitals hold 8.97 electrons, and dxy + dx²−y² − (dxz + dyz)/2 − dz² is +0.16, with z along the axis of Vzz. These counts move charge from anions to cations, so they compare only between sites with like neighbours, and to about 0.03 electron. A positive imbalance makes Vzz more positive, but uneven p orbitals, which aren't counted, often outweigh it.", "The isomer shift is against a source in Pt, from the density at the nucleus by a straight line that is fitted to the measured shifts of 12 sites. It misses those by nearly a fifth of their range, so the shift isn't given as a value."]}, "run_times": {"this_property": ["r²SCAN single point with electric field gradients (14 atoms, 240 k-points): 27 s on 4 vCPUs (Intel Xeon).", "r²SCAN single point, 2 runs (14 atoms): 10 s (48 k-points) and 19 s (240 k-points) on 4 vCPUs (Intel Xeon).", "r²SCAN single point (14 atoms, 240 k-points): 27 s on 4 vCPUs (Intel Xeon).", "Together these used 5.5 vCPU-minutes."]}}